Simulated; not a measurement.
{"formula": "SrAgZn2Sn", "space_group": "Imm2", "property": "plasma frequency and Fermi velocity", "method": {"name": "r²SCAN", "program": "The DFT code and BoltzTraP2 26.3.1", "known_error": "In our tests on 28 metals, its plasma frequencies missed the measured ones by 13% in the median and were mostly too high, most of all in the magnets Fe and FeSn, at 1.7 and 2.6 times the measured."}, "notes": ["BoltzTraP2 interpolated the bands from 308 irreducible k-points. The sums over the Fermi surface are at 300 K, without spin–orbit coupling. The plasma frequency is Drude's, unscreened. All electrons are taken to have one mean free path λ, which isn't calculated. Correlations that make electrons heavier are left out."], "values": {"plasma_frequency_eV": 5.25, "rms_fermi_velocity_1e5_m_per_s": 8.12, "resistivity_times_mean_free_path_1e-16_ohm_m2": 15.5, "lowest_plasma_frequency_eV": 4.71, "highest_plasma_frequency_eV": 6.05, "resistivity_times_mean_free_path_along_best_axis_1e-16_ohm_m2": 13.3, "resistivity_times_mean_free_path_along_worst_axis_1e-16_ohm_m2": 17.1}, "structure": {"cell": {"a": 4.539, "b": 4.607, "c": 10.913}, "sites": [["Sr", "2a", 0, 0, 0], ["Ag", "2b", 0, 0.5, 0.2425], ["Zn", "2a", 0, 0, 0.6252], ["Zn", "2b", 0, 0.5, 0.7392], ["Sn", "2a", 0, 0, 0.3804]], "relaxed_in": "r²SCAN", "starting_structure": "a calculated one from the Alexandria database"}, "ground_state": {"method": "r²SCAN", "program": "dft", "energy_above_hull_meV_per_atom": 78, "magnetic_order": "none"}, "notes_on_the_results": {"notes": ["The plasma frequency is 6.05 eV along c, 4.87 along b and 4.71 along a, with a root mean square of 5.25. On their own k-mesh, these sums have 0.36 states per eV and atom at the Fermi level.", "The resistivity times λ is 13.3 × 10⁻¹⁶ Ω m² along c, 16.8 along b and 17.1 along a, with a harmonic mean of 15.5."]}, "run_times": {"this_property": ["r²SCAN single point with band energies, 3 runs (5 atoms, 432 k-points): from 18 s (bands at 110 k-points) to 43 s (bands at 320 k-points) on 4 vCPUs (AMD EPYC), summing to 1.7 min.", "BoltzTraP2, band interpolation and Boltzmann transport, 2 runs (5 atoms, 4 bands): 10 s (110 irreducible k-points) and 10 s (308 irreducible k-points) on 4 vCPUs (Intel Xeon).", "Together these used 8.1 vCPU-minutes."]}}